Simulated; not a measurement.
{"material": "Fm-3m Pt(111) on Pnma Pt₃Ge₂(001)", "family": "joints between two conductors", "design": {"substrate": "Pt3Ge2", "film": "Pt", "fit": 1}, "method": "One abrupt interface between two stoichiometric slabs in vacuum, at 0 K, with the film strained to the substrate. Indices are on the axes of each space group's standard setting. Each crystal was relaxed beforehand in r²SCAN+rVV10 in VASP. The learned potential PET-MAD ranked its faces and endings, and with D3 chose the arrangement, and but for magnetic metals and some other magnets set the film's thinning and inner displacements and each slab's far face, which DFT holds as they are. r²SCAN+rVV10 in our DFT code (PAW, 480 eV, dipole correction) relaxed up to 6 Å on each side of the interface, and the same atoms of each slab alone, for up to three pairs of endings. The values are those of the pair with the highest work of separation less the cost of its two cuts, which is the potential's less what the bare slabs gain in DFT.", "check_against_measurements": {"summary": "The works were compared with published values for 30 pairs. The 6 pairs of solid elements, whose values rest on estimated surface energies, were 0.27 J/m² off (root mean square), but the 24 of a metal on a carbide, nitride or boride, mostly measured as liquid drops and then raised by 28% (the median by which the solid metals' calculated surface energies exceed their liquids' measured surface tensions), were 1.3 J/m² too high on average, and their differences hardly beat predicting none (1.15 against 1.26 J/m²). The work functions of 41 faces, nearly all of elements, were 0.31 eV off, and 0.11 eV too low on average. Works between other compounds, and the distance, are unchecked. About a fifth of the library was added after this comparison: most of its magnets, ordered alloys and semimetals, every crystal of over 24 atoms, and those with Pr, Nd or a noble gas.", "properties": {"work of separation": {"bar": "missed, with an error in a change of 1.18 J/m², against a bar of 0.45 and 1.44 for predicting no change", "least_change_taken_as_resolved": "1.45 J/m²"}, "contact potential": {"bar": "missed, with an error in a change of 0.41 eV, against a bar of 0.30 and 0.82 for predicting no change", "least_change_taken_as_resolved": "0.45 eV"}}}, "warnings": ["Only those faces of Pt₃Ge₂ that have small cells were tried, so it may have one of lower energy.", "Nothing tests how far the two crystals would react in time, or whether this interface could be grown. Other faces, endings or oxygen contents can give very different values."], "caution": "Some of these results are doubtful; see the notes after them.", "substrate": {"formula": "Pt3Ge2", "space_group": "Pnma", "lattice_lengths_A": [12.284, 7.568, 6.879], "face": "(001)", "cells_in_the_ending": 1, "outer_planes_before_relaxing": "Ge, Pt₅Ge₃ at 1.7 Å, Pt at 1.9 Å (the cut goes through a plane of Pt₆Ge₄, and leaves it partly filled, with Ge)", "on_the_relaxed_bare_face": "each element's outermost atom lies at a depth of 0.0 Å for Ge and 1.5 Å for Pt", "bare_work_function_eV": 4.91}, "film": {"formula": "Pt", "space_group": "Fm-3m", "lattice_lengths_A": [3.935, 3.935, 3.935], "face": "(111)", "cells_in_the_ending": 1, "outer_planes_before_relaxing": "Pt, Pt at 2.3 Å", "note": "The lattice lengths are the unstrained crystal's, and the bare levels the strained film's.", "bare_work_function_eV": 5.85}, "fit": "14 cells of Pt(111) on 1 of Pt₃Ge₂(001), with [2-31] along [010], in 93.0 Å² and 164 atoms; the film is strained by +2.8% and −3.7% in the plane and +0.6% along its normal", "values": {"work_of_separation_J_per_m2": 2.92, "shortest_distance_across_A": 2.35, "contact_potential_eV": 0.95}, "standard_errors": {}, "definitions": {"work_of_separation_J_per_m2": "The energy to part the interface into two relaxed slabs, with the film still strained.", "shortest_distance_across_A": "The shortest distance between an atom of the substrate and one of the film.", "contact_potential_eV": "The film's work function less the substrate's, on the bare faces that join."}, "search": ["the learned potential PET-MAD, with D3's dispersion, relaxed 64 placings of 3 pairs of endings, and has a work of separation of 3.00 J/m² for this one", "Pt₃Ge₂ ends, before relaxing and in one cell of its face, in Ge, Pt₅Ge₃ at 1.7 Å, Pt at 1.9 Å (the cut goes through a plane of Pt₆Ge₄, and leaves it partly filled, with Ge)"], "other_endings": ["in the same DFT with Pt₃Ge₂ ending in Ge₂, Pt₅Ge₂ at 1.7 Å, Pt at 1.9 Å (the cut goes through a plane of Pt₆Ge₄, and leaves it partly filled, with Ge₂), which ranks 0.18 J/m² behind: contact potential +0.99 eV and work of separation 2.72 J/m², with a bare work function of 4.86 eV for Pt₃Ge₂ and Pt–Ge nearest across (its joined cell's furthest atom, of Pt, moved 2.49 Å; less sure, for a rearranged joined cell)", "in the same DFT with Pt₃Ge₂ ending in Ge₂, Pt₅Ge₂ at 1.7 Å, Pt at 1.9 Å (the cut goes through a plane of Pt₆Ge₄, and leaves it partly filled, with Ge₂), which ranks 0.21 J/m² behind: contact potential +1.00 eV and work of separation 2.68 J/m², with a bare work function of 4.85 eV for Pt₃Ge₂ and Pt–Ge nearest across (its joined cell's furthest atom, of Ge, moved 2.59 Å; less sure, for a rearranged joined cell)"], "bonding": "shortest distance across 2.35 Å (Pt–Ge, the film's atom first); contacts within 1.17 times their covalent radii and 0.7 Å of both atoms' shortest: Pt–Ge 12.9 per nm² at 2.35–2.77 Å, Pt–Pt 12.9 per nm² at 2.69–2.96 Å", "structure": {"cell_A": [[7.568, 0.0, 0.0], [0.0, 12.284, 0.0], [0.0, 0.0, 40.32]], "symbols": "Ge Pt Pt Pt Ge Ge Pt Pt Ge Pt Pt Ge Pt Pt Ge Ge Ge Pt Pt Pt Pt Pt Pt Ge Ge Ge Pt Pt Ge Pt Pt Ge Pt Pt Ge Ge Ge Pt Pt Pt Pt Pt Pt Ge Ge Ge Pt Pt Ge Pt Pt Ge Pt Pt Ge Ge Ge Pt Pt Pt Pt Pt Pt Ge Ge Ge Pt Pt Ge Pt Pt Ge Pt Pt Ge Ge Pt Pt Pt Ge Pt Pt Pt Pt Pt Pt Pt Pt Pt Pt Pt Pt Pt Pt Pt Pt Pt Pt Pt Pt Pt Pt Pt Pt Pt Pt Pt Pt Pt Pt Pt Pt Pt Pt Pt Pt Pt Pt Pt Pt Pt Pt Pt Pt Pt Pt Pt Pt Pt Pt Pt Pt Pt Pt Pt Pt Pt Pt Pt Pt Pt Pt Pt Pt Pt Pt Pt Pt Pt Pt Pt Pt Pt Pt Pt Pt Pt Pt Pt Pt Pt Pt Pt Pt", "substrate_atoms": 80, "positions_from_the_learned_potential_A": [[3.71, 9.26, 6.58], [5.72, 9.59, 8.0], [0.44, 11.12, 8.37], [3.4, 11.15, 8.27], [5.75, 12.05, 8.3], [3.65, 3.03, 8.21], [7.12, 7.31, 8.29], [4.18, 7.29, 8.2], [1.83, 6.39, 8.27], [1.86, 8.84, 8.15], [5.68, 3.5, 9.76], [5.69, 6.0, 9.77], [0.48, 4.99, 9.8], [3.33, 5.03, 9.69], [3.89, 9.21, 9.84], [7.46, 9.21, 9.87], [1.88, 0.15, 9.84], [7.09, 1.14, 9.86], [4.25, 1.11, 9.76], [1.89, 2.64, 9.98], [1.89, 8.75, 11.4], [7.11, 7.24, 11.58], [4.23, 7.23, 11.53], [1.89, 6.19, 11.54], [3.93, 3.11, 11.53], [7.44, 3.12, 11.52], [0.46, 11.16, 11.6], [3.35, 11.17, 11.55], [5.69, 12.18, 11.59], [5.67, 9.63, 11.67], [1.89, 2.67, 13.04], [1.89, 0.12, 13.24], [7.13, 1.12, 13.26], [4.22, 1.12, 13.26], [3.59, 9.16, 13.27], [0.2, 9.16, 13.27], [5.68, 6.06, 13.29], [0.45, 5.05, 13.29], [3.34, 5.05, 13.29], [5.68, 3.5, 13.46], [5.68, 9.64, 14.79], [0.45, 11.19, 14.97], [3.34, 11.19, 14.97], [5.68, 12.21, 14.97], [3.59, 3.02, 14.99], [0.2, 3.02, 14.99], [7.13, 7.26, 15.0], [4.22, 7.26, 15.0], [1.89, 6.26, 15.01], [1.89, 8.81, 15.21], [5.67, 3.51, 16.41], [5.66, 6.06, 16.74], [0.46, 5.11, 16.7], [3.34, 4.99, 16.77], [4.11, 9.02, 16.8], [7.46, 9.3, 16.76], [1.84, 0.07, 16.7], [7.11, 1.06, 16.77], [4.25, 1.11, 16.68], [1.83, 2.64, 16.76], [1.97, 8.73, 18.23], [7.19, 7.27, 18.44], [4.35, 7.22, 18.59], [2.0, 6.27, 18.47], [4.08, 3.05, 18.45], [7.3, 3.28, 18.28], [0.63, 11.12, 18.72], [3.45, 11.02, 18.07], [5.78, 12.03, 18.4], [5.81, 9.58, 18.65], [2.45, 1.23, 19.04], [2.86, 11.36, 20.41], [7.39, 1.28, 19.71], [4.8, 0.87, 20.28], [0.37, 9.08, 20.21], [5.7, 6.1, 20.31], [0.52, 5.07, 19.99], [3.33, 4.86, 20.05], [5.76, 3.5, 20.19], [1.6, 2.91, 20.58], [4.89, 8.81, 33.74], [5.97, 7.64, 31.44], [3.81, 10.0, 29.18], [4.91, 8.86, 26.85], [6.0, 7.74, 24.53], [4.36, 7.45, 21.99], [7.05, 10.56, 33.74], [0.56, 9.4, 31.44], [5.98, 11.75, 29.18], [7.06, 10.59, 26.88], [0.58, 9.47, 24.51], [6.45, 9.2, 22.1], [2.18, 9.68, 33.74], [3.26, 8.52, 31.44], [1.11, 10.88, 29.18], [2.19, 9.73, 26.87], [3.3, 8.59, 24.49], [1.74, 8.31, 22.1], [6.51, 0.91, 33.74], [0.02, 12.03, 31.44], [5.43, 2.1, 29.18], [6.54, 0.94, 26.94], [0.05, 12.07, 24.58], [6.03, 11.83, 22.27], [1.64, 0.03, 33.74], [2.72, 11.15, 31.44], [0.57, 1.22, 29.18], [1.64, 0.06, 26.91], [2.71, 11.18, 24.6], [1.06, 10.94, 22.02], [4.35, 11.44, 33.74], [5.43, 10.28, 31.44], [3.27, 0.35, 29.18], [4.36, 11.47, 26.92], [5.44, 10.34, 24.55], [3.88, 10.04, 22.15], [5.97, 3.54, 33.74], [7.05, 2.38, 31.44], [4.89, 4.73, 29.18], [6.03, 3.61, 26.98], [7.14, 2.46, 24.73], [5.53, 2.15, 22.55], [1.1, 2.66, 33.74], [2.18, 1.5, 31.44], [0.03, 3.86, 29.18], [1.14, 2.72, 26.95], [2.21, 1.56, 24.69], [0.62, 1.28, 22.32], [3.8, 1.79, 33.74], [4.89, 0.62, 31.44], [2.73, 2.98, 29.18], [3.83, 1.82, 26.96], [4.92, 0.66, 24.72], [3.29, 0.43, 22.44], [5.43, 6.17, 33.74], [6.51, 5.01, 31.44], [4.35, 7.37, 29.18], [5.46, 6.26, 26.91], [6.58, 5.12, 24.7], [4.97, 4.84, 22.46], [0.56, 5.3, 33.74], [1.64, 4.13, 31.44], [7.06, 6.49, 29.18], [0.6, 5.38, 26.94], [1.72, 4.24, 24.74], [0.09, 3.93, 22.45], [3.26, 4.42, 33.74], [4.35, 3.26, 31.44], [2.19, 5.61, 29.18], [3.31, 4.49, 26.96], [4.44, 3.34, 24.79], [2.92, 3.09, 22.52], [0.02, 7.93, 33.74], [1.1, 6.77, 31.44], [6.52, 9.12, 29.18], [0.05, 7.99, 26.87], [1.15, 6.87, 24.59], [7.15, 6.6, 22.24], [2.72, 7.05, 33.74], [3.8, 5.89, 31.44], [1.65, 8.24, 29.18], [2.76, 7.13, 26.89], [3.87, 6.0, 24.63], [2.23, 5.73, 22.36]], "relaxed_positions_A": [[3.71, 9.26, 6.58], [5.72, 9.59, 8.0], [0.44, 11.12, 8.37], [3.4, 11.15, 8.27], [5.75, 12.05, 8.3], [3.65, 3.03, 8.21], [7.12, 7.31, 8.29], [4.18, 7.29, 8.2], [1.83, 6.39, 8.27], [1.86, 8.84, 8.15], [5.68, 3.5, 9.76], [5.69, 6.0, 9.77], [0.48, 4.99, 9.8], [3.33, 5.03, 9.69], [3.89, 9.21, 9.84], [7.46, 9.21, 9.87], [1.88, 0.15, 9.84], [7.09, 1.14, 9.86], [4.25, 1.11, 9.76], [1.89, 2.64, 9.98], [1.89, 8.75, 11.4], [7.11, 7.24, 11.58], [4.23, 7.23, 11.53], [1.89, 6.19, 11.54], [3.93, 3.11, 11.53], [7.44, 3.12, 11.52], [0.46, 11.16, 11.6], [3.35, 11.17, 11.55], [5.69, 12.18, 11.59], [5.67, 9.63, 11.67], [1.89, 2.67, 13.04], [1.89, 0.12, 13.24], [7.13, 1.12, 13.26], [4.22, 1.12, 13.26], [3.59, 9.16, 13.27], [0.2, 9.16, 13.27], [5.68, 6.06, 13.29], [0.45, 5.05, 13.29], [3.34, 5.05, 13.29], [5.68, 3.5, 13.46], [5.68, 9.64, 14.79], [0.45, 11.19, 14.97], [3.34, 11.19, 14.97], [5.68, 12.21, 14.97], [3.59, 3.02, 14.99], [0.2, 3.02, 14.99], [7.13, 7.26, 15.0], [4.22, 7.26, 15.0], [1.89, 6.26, 15.01], [1.89, 8.81, 15.21], [5.68, 3.5, 16.41], [5.67, 6.06, 16.73], [0.46, 5.1, 16.72], [3.35, 5.01, 16.77], [4.08, 9.05, 16.79], [7.49, 9.29, 16.76], [1.85, 0.06, 16.71], [7.12, 1.05, 16.78], [4.28, 1.11, 16.68], [1.84, 2.65, 16.73], [1.97, 8.74, 18.21], [7.21, 7.24, 18.46], [4.37, 7.22, 18.57], [2.01, 6.27, 18.46], [4.1, 3.09, 18.47], [7.29, 3.31, 18.32], [0.68, 11.13, 18.85], [3.5, 11.06, 18.08], [5.83, 12.03, 18.44], [5.85, 9.58, 18.59], [2.49, 1.25, 19.01], [2.86, 11.33, 20.42], [7.43, 1.31, 19.74], [4.83, 0.84, 20.32], [0.35, 9.04, 20.23], [5.7, 6.15, 20.34], [0.53, 5.09, 20.06], [3.33, 4.91, 20.1], [5.76, 3.52, 20.23], [1.64, 2.93, 20.56], [4.81, 8.8, 33.75], [5.89, 7.64, 31.45], [3.74, 9.99, 29.19], [4.85, 8.86, 26.88], [5.97, 7.73, 24.56], [4.36, 7.47, 22.08], [6.98, 10.55, 33.75], [0.49, 9.39, 31.45], [5.9, 11.74, 29.19], [7.01, 10.59, 26.9], [0.56, 9.48, 24.55], [6.45, 9.24, 22.15], [2.11, 9.67, 33.75], [3.19, 8.51, 31.45], [1.04, 10.87, 29.19], [2.14, 9.71, 26.89], [3.27, 8.59, 24.54], [1.7, 8.34, 22.16], [6.43, 0.9, 33.75], [-0.05, 12.02, 31.45], [5.36, 2.09, 29.19], [6.49, 0.94, 26.96], [0.04, 12.09, 24.62], [6.0, 11.85, 22.37], [1.57, 0.02, 33.75], [2.65, 11.15, 31.45], [0.5, 1.22, 29.19], [1.59, 0.05, 26.93], [2.7, 11.2, 24.65], [1.06, 10.97, 22.09], [4.27, 11.43, 33.75], [5.35, 10.27, 31.45], [3.2, 0.34, 29.19], [4.3, 11.46, 26.95], [5.43, 10.34, 24.6], [3.84, 10.06, 22.23], [5.89, 3.53, 33.75], [6.98, 2.37, 31.45], [4.82, 4.73, 29.19], [5.97, 3.6, 27.0], [7.1, 2.46, 24.75], [5.48, 2.18, 22.56], [1.03, 2.66, 33.75], [2.11, 1.49, 31.45], [-0.04, 3.85, 29.19], [1.1, 2.72, 26.97], [2.19, 1.58, 24.73], [0.59, 1.31, 22.37], [3.73, 1.78, 33.75], [4.81, 0.62, 31.45], [2.66, 2.97, 29.19], [3.78, 1.82, 26.98], [4.9, 0.67, 24.75], [3.26, 0.44, 22.47], [5.35, 6.17, 33.75], [6.44, 5.0, 31.45], [4.28, 7.36, 29.19], [5.4, 6.25, 26.93], [6.54, 5.12, 24.73], [4.94, 4.86, 22.49], [0.49, 5.29, 33.75], [1.57, 4.13, 31.45], [6.98, 6.48, 29.19], [0.55, 5.37, 26.96], [1.67, 4.25, 24.75], [0.07, 3.94, 22.48], [3.19, 4.41, 33.75], [4.27, 3.25, 31.45], [2.12, 5.6, 29.19], [3.26, 4.48, 26.97], [4.41, 3.34, 24.8], [2.86, 3.11, 22.56], [-0.05, 7.92, 33.75], [1.03, 6.76, 31.45], [6.44, 9.11, 29.19], [-0.02, 7.99, 26.9], [1.11, 6.88, 24.62], [7.12, 6.63, 22.29], [2.65, 7.04, 33.75], [3.73, 5.88, 31.45], [1.58, 8.24, 29.19], [2.7, 7.11, 26.92], [3.82, 6.0, 24.67], [2.22, 5.76, 22.4]], "largest_force_eV_per_A": 0.032}, "notes_on_the_results": {"warnings": ["The joined cell has rearranged, moving an atom of Ge in Pt₃Ge₂ by 1.9 Å, and another search could end elsewhere."]}, "run_times": ["structure search with the learned potential PET-MAD and D3 (164 atoms): 437 s on 16 vCPUs (Intel Xeon).", "r²SCAN+rVV10 relaxation of a slab in our DFT code, 7 runs (80 to 164 atoms): 99 to 675 s each on 16 vCPUs (AMD EPYC, Intel Xeon).", "r²SCAN+rVV10 single point of a slab in our DFT code, 3 runs (164 atoms): 347 to 520 s each on 60 vCPUs (AMD EPYC, Intel Xeon).", "r²SCAN+rVV10 single point of a slab in our DFT code, 4 runs (80 to 84 atoms): 125 to 269 s each on 16 vCPUs (AMD EPYC, Intel Xeon)."]}